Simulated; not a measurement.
{"formula": "Mn3SeI7", "space_group": "P3m1", "property": "magnetic ordering temperature, exchange couplings and magnons", "method": {"name": "r²SCAN linear response, with a classical Monte Carlo", "program": "The DFT code and UppASD 6.0.2"}, "notes": ["The spins are turned slightly, with all the electrons free to relax, and the energy is mapped on E = −Σ J e·e over pairs of unit vectors, so a positive J favours parallel spins.", "The response leaves out the U with which the crystal was relaxed.", "The Curie–Weiss temperature is much rougher than an ordering temperature, and can have the wrong sign where couplings compete.", "A coupling's neighbours are the number of such pairs that an atom of its first site has, on average.", "The values leave out spin–orbit coupling.", "The remaining notes are on the crystal's structure and ground state.", "r²SCAN+U+rVV10 can choose the wrong magnetic order, or give one to a crystal that really has none."], "caution": "Some of these results are doubtful; see the notes after them.", "values": {"curie_temperature_K": 369, "mean_field_temperature_K": 420, "curie_weiss_temperature_K": 420, "model_keeps_the_order": true, "magnon_bandwidth_meV": 79, "spin_wave_stiffness_meV_Å2": 558, "exchange_stiffness_pJ_per_m": 7.6, "mean_spins_with_what_they_induce_μB": {"Mn": 4.0}, "chief_couplings": [{"pair": "Mn–Mn", "distance_Å": 3.85, "neighbours": 2, "J_meV": 12.3}, {"pair": "Mn–Mn", "distance_Å": 4.18, "neighbours": 2, "J_meV": 4.6}, {"pair": "Mn–Mn", "distance_Å": 7.4, "neighbours": 4, "J_meV": 2.0}, {"pair": "Mn–Mn", "distance_Å": 7.58, "neighbours": 4, "J_meV": 1.5}, {"pair": "Mn–Mn", "distance_Å": 8.03, "neighbours": 4, "J_meV": 2.3}, {"pair": "Mn–Mn", "distance_Å": 8.03, "neighbours": 2, "J_meV": 1.5}, {"pair": "Mn–Mn", "distance_Å": 9.4, "neighbours": 4, "J_meV": 9.6}, {"pair": "Mn–Mn", "distance_Å": 9.4, "neighbours": 4, "J_meV": 0.1}]}, "structure": {"cell": {"a": 8.029, "c": 6.319}, "sites": [["Mn", "3d", 0.1599, 0.8401, 0], ["Se", "1a", 0, 0, 0.2046], ["I", "1b", "1/3", "2/3", 0.7539], ["I", "3d", 0.5013, 0.4987, 0.2497], ["I", "3d", 0.8353, 0.1647, 0.7293]], "relaxed_in": "r²SCAN+U+rVV10 (U = 1.7 eV on Mn)", "starting_structure": "a calculated one, made by putting other elements into a structure from the Materials Project or the Crystallography Open Database and relaxing it with the learned potential PET-OMat"}, "ground_state": {"method": "r²SCAN+U+rVV10", "program": "dft", "energy_above_hull_meV_per_atom": 158, "magnetic_order": "ferromagnetic"}, "notes_on_the_results": {"notes": ["An oxide or a halide without a gap is often a false metal, whose couplings can be far from the real crystal's.", "In this calculation it is a metal. The moment on Se (0.32 μB) counts as induced, and not as a spin. Induced moments are by Hirshfeld's partitioning.", "All of one atom's couplings add up to: Mn +109 meV. The model fades them out between 12 and 24 Å, and each sum is of the faded ones, though the chief couplings are given whole.", "In the model this order is stable against every small turn, so no spiral, canting or other order lies lower.", "The magnons are from linear spin-wave theory without anisotropy. Their stiffness is the geometric mean of three principal values that run from 520 to 640 meV Å². The higher magnons would be broadened by the electrons' spin flips.", "The response is on a k-mesh of 288 points, with a smearing of 0.1 eV.", "A metal's distant couplings converge slowly. In our test on 142 metals of up to 16 atoms, by the force theorem, a k-mesh 1.5 times as fine, with the couplings faded out by 36 Å, changed the mean-field temperature by a median 1%. It changed those stiffnesses and magnon speeds that we would give as values by a median 3%, and one in ten by over 14%, and it reversed the order's stability against small turns in 9 of the metals.", "The remaining notes are on the crystal's structure and ground state.", "The crystal comes out as a metal with its U, which suits insulators: a U favours moments, and an order of charges or orbitals that would open a gap can be missed."]}, "run_times": {"this_property": ["r²SCAN single point (11 atoms, 60 k-points, spin-polarised, light settings): 90 s on 4 vCPUs (Intel Xeon).", "r²SCAN single point with exchange couplings (11 atoms, 288 k-points, spin-polarised): 9.3 min on 16 vCPUs (Intel Xeon).", "UppASD, classical Heisenberg Monte Carlo temperature scan with the model's ground state and spin waves (3 spins and 732 couplings per cell, supercells of some thousands of spins): 3.2 min on 2 vCPUs (AMD EPYC).", "Together these used 2.7 vCPU-hours."]}}